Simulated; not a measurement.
{"formula": "CeCrS3", "space_group": "Pnma", "property": "a calculation that gave no result", "of": {"calculation": "harmonic phonons", "settings": {"functional": "r2SCAN", "listed": true}}, "method": {"name": "harmonic phonons, for the crystal as relaxed in r²SCAN", "program": "dft"}, "notes": ["The remaining notes are on the crystal's structure and ground state.", "The measured crystal that matches it was made under high pressure, and may be only metastable at normal pressure.", "r²SCAN leaves the 4f electron of trivalent Ce at the Fermi level, which can make an insulator a metal. A partly filled 4f shell has several states in r²SCAN, and a calculation can end in one that is up to 0.1 eV per atom above the lowest.", "Beside the open 4f shell of trivalent Ce, Eu or Yb, the gap in r²SCAN usually opens at the 4f levels, and was 4 to 8 times too narrow in our tests on five oxides.", "r²SCAN can choose the wrong magnetic order, or give one to a crystal that really has none."], "caution": "The crystal's structure or ground state is in some doubt; see the notes after the results.", "structure": {"cell": {"a": 7.835, "b": 3.785, "c": 13.116}, "sites": [["Ce", "4c", 0.0868, 0.25, 0.1716], ["Cr", "4c", 0.3417, 0.25, 0.9475], ["S", "4c", 0.1963, 0.25, 0.7881], ["S", "4c", 0.3367, 0.25, 0.506], ["S", "4c", 0.4852, 0.25, 0.1073]], "relaxed_in": "r²SCAN", "starting_structure": "a measured one from the Crystallography Open Database"}, "ground_state": {"method": "r²SCAN", "program": "dft", "energy_above_hull_meV_per_atom": 0, "magnetic_order": "ferrimagnetic", "kind_of_order_is_decided_in_this_method": false}, "notes_on_the_results": {"notes": ["It was stopped before it finished.", "The remaining notes are on the crystal's structure and ground state.", "The magnetic order is undecided, since the lowest states are too close to rank with confidence.", "Relaxing the crystal in its magnetic order failed or led to another order, so its structure is not its own minimum.", "A distortion to a lower symmetry shifts atoms by up to 0.02 Å, which is averaged out in the structure that is given."]}, "run_times": {"this_calculation": ["r²SCAN single point, 170 runs (spin-polarised): from 11 min (20 atoms, 128 k-points) to 68 min (40 atoms, 64 k-points) on 16 vCPUs, summing to 79 h.", "r²SCAN single point, 12 runs (40 atoms, 64 k-points, spin-polarised): 13 to 39 min each on 32 vCPUs, summing to 5.8 h.", "r²SCAN single point, with its SCF unconverged, 425 runs (spin-polarised): from 11 min (20 atoms, 128 k-points) to 87 min (40 atoms, 64 k-points) on 16 vCPUs, summing to 301 h.", "r²SCAN single point, stopped by an error, 6 runs (spin-polarised): from 13 min (20 atoms, 128 k-points) to 43 min (40 atoms, 64 k-points) on 16 vCPUs (AMD EPYC), summing to 3.3 h.", "Together these used 6326 vCPU-hours."]}}